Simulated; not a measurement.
{"material": "amorphous SiO₂/largely crystalline HfO₂ with an oxide layer of 50% Hg and 50% Yb", "family": "dipole layers between amorphous silica and largely crystalline hafnia", "design": {"dopant": "Yb", "codopant": "Hg", "share": 50}, "added_cations_1e14_per_cm2": {"Hg": 3.63, "Yb": 3.63}, "method": "Learned potentials made this structure. NEP89 quenched the two films, and PET-MAD relaxed them, and then, with every mass set to 25 u, melted the middle of the stack at 5000 K, held it at 3200 K for 4.5 ps, cooled it to 1400 K in 9 ps and then to 100 K, and relaxed it. r²SCAN in VASP at 420 eV (PAW, Γ point, dipole correction) then relaxed it for up to 12 steps, towards 0.12 eV/Å. Atoms tagged 0 stayed where the potentials put them, and those tagged 2 moved as one body. A threshold shift is the vacuum step of a blank, which is the same stack with a layer of HfO₂, less this stack's. The learned potential is poor for open 4f shells, so it melted Lu in place of Yb, and only the DFT relaxation tells the two apart. There Yb is trivalent, with its 4f electrons held in the core, so their levels are left out of the gap. Our DFT code has no PAW file of Eu, Gd or Yb with 4f in the core, so VASP calculated these cells. The undoped ones are our DFT code's.", "check_against_measurements": "This method missed its check: for six elements, differences between mean shifts were 0.32 V off, where 0.25 was allowed and predicting no change gives 0.44. That supports a large change's direction, and not its size. The other quantities are unchecked. No measured shift was compared for Hg. No measured shift was compared for Yb.", "limits": "There is no silicon channel, gate metal or fixed charge, and the layer was put at the interface by hand. The potentials have no explicit long-range electrostatics. PET-MAD's energies favour large dipoles more than r²SCAN's do, so it probably exaggerates differences between layers. The slab's free faces can set its gap. The melt's height is fixed by an assumed volume for each oxide, which the added thickness mostly repeats.", "note": "This is one small glass. Its step scatters from glass to glass by 0.6 to 1.2 V, depending on the layer, so only the mean of many is a prediction. A state's shares are of its weight inside VASP's PAW spheres, and another division would give other shares.", "zero_of_the_shifts": "The blank only adds HfO₂ to HfO₂, which should shift nothing, yet its vacuum step lies 0.26 ± 0.05 V from that of the stack with no layer, for an unknown cause. So the zero of these shifts is unsure by about that much, and those from the blank were mostly more negative than the measured ones.", "left_out_of_the_mean_because": "the gap was under 0.2 eV", "r2SCAN": {"vacuum_step_hafnia_less_silica_eV": -1.211, "slab_gap_eV": 0.03, "highest_filled_state_shares": {"O": 0.76, "Si": 0.0, "Hf": 0.04, "Yb": 0.07, "Hg": 0.13}, "lowest_empty_state_shares": {"O": 0.8, "Si": 0.0, "Hf": 0.04, "Yb": 0.05, "Hg": 0.11}, "threshold_shift_V": -0.713, "largest_force_left_eV_per_angstrom": 0.368, "dopants": {"Hg": {"effective_coordination_number": 1.98, "oxygen_bond_angstrom": 2.133, "share_of_its_oxygens_on_Si": 0.4, "share_of_its_oxygens_on_Hf": 0.6}, "Yb": {"effective_coordination_number": 5.7, "oxygen_bond_angstrom": 2.206, "share_of_its_oxygens_on_Si": 0.11, "share_of_its_oxygens_on_Hf": 0.84}}, "Si_O_Si_bridges": 42, "oxygens_on_one_Si": 13, "O_O_bonds": 0}, "structure_from_the_learned_potentials": {"cell_angstrom": [10.5, 10.5, 29.0], "elements": "O O O O O Si O Si O O O O Si O Si O Si O Si O O O O Si O Si Si Si O Si O O O Si O Si Si O Si Si O O Si O O Si O Si O O O O O O O Si Si O O O O Si O O O O O O Si O O Si O O O O Hf O Hf Hf Hf Hf O O O O O O O Hf O O O O O O Hf O Hf Hf O O O O O O Hf O O O O Hf O Hf O O O Hf O Hf O O O O Hf O O O O O Hf Hf Hf O O Hf Hf O O Hf O Hf Hf Hf O Yb Yb Hg O O Hg O O Yb O O Hg O O O Hg Yb", "tags": "111010001010100110011111111010010001111111010010001100111010000001000010112111222221212221211121221211112122112121212222221122122212111112112112111111111111111111", "positions_angstrom": [[7.791, 2.46, 10.83], [2.897, 10.236, 9.209], [6.075, 5.47, 11.493], [7.817, 4.798, 7.929], [10.448, 4.292, 12.088], [1.522, 1.25, 6.178], [5.402, 3.393, 7.672], [4.64, 0.647, 6.309], [3.946, 1.983, 9.984], [2.52, 8.545, 5.358], [4.182, 4.726, 9.696], [1.077, 5.396, 6.659], [4.307, 0.528, 9.367], [9.558, 6.74, 7.89], [8.636, 4.002, 6.773], [9.403, 1.074, 9.242], [4.013, 9.88, 11.991], [3.071, 0.876, 6.064], [10.462, 2.067, 8.531], [3.381, 0.861, 12.25], [4.941, 9.666, 13.305], [7.54, 6.683, 9.701], [6.399, 3.765, 14.434], [10.072, 5.733, 11.45], [2.347, 0.509, 16.484], [2.393, 7.263, 11.276], [5.742, 2.681, 15.46], [1.106, 8.886, 6.075], [8.658, 6.273, 12.055], [4.436, 5.568, 5.677], [0.708, 10.421, 5.615], [0.612, 2.978, 9.71], [4.964, 9.688, 5.676], [10.241, 6.297, 6.471], [1.336, 2.779, 5.572], [8.834, 1.217, 10.792], [4.555, 4.997, 11.246], [10.134, 1.666, 11.734], [3.472, 2.308, 11.526], [1.272, 9.728, 16.249], [3.446, 6.097, 11.741], [9.75, 5.337, 9.912], [2.011, 4.146, 6.205], [2.402, 9.123, 15.066], [1.316, 8.785, 7.702], [4.153, 4.334, 8.157], [2.037, 2.934, 11.803], [5.995, 3.208, 6.148], [0.04, 7.7, 5.693], [4.352, 5.691, 7.298], [2.486, 7.584, 9.696], [7.563, 8.038, 17.708], [7.597, 3.036, 6.042], [9.241, 5.176, 5.803], [8.265, 10.313, 11.28], [0.51, 2.958, 11.33], [7.218, 6.659, 11.304], [9.753, 3.099, 7.514], [6.622, 7.978, 11.904], [5.626, 4.54, 5.283], [3.855, 8.33, 7.597], [4.02, 8.399, 5.967], [4.667, 7.1, 5.231], [5.421, 1.825, 5.544], [1.115, 1.322, 7.723], [4.949, 10.128, 10.618], [2.792, 3.655, 7.558], [5.012, 0.698, 7.893], [2.661, 8.774, 8.619], [3.067, 4.83, 5.163], [4.45, 3.536, 11.997], [8.626, 5.834, 8.858], [5.503, 6.785, 16.229], [7.213, 5.505, 18.142], [2.305, 2.025, 23.836], [3.963, 5.813, 18.254], [4.213, 9.604, 19.672], [2.235, 8.366, 20.018], [7.555, 8.422, 23.409], [2.304, 5.836, 22.314], [0.555, 8.423, 23.412], [0.555, 3.172, 23.411], [7.555, 6.949, 22.021], [9.355, 0.272, 20.214], [0.554, 9.674, 21.827], [9.487, 2.104, 16.375], [0.556, 1.701, 22.021], [5.806, 7.277, 23.835], [0.555, 4.424, 21.828], [5.729, 6.957, 18.228], [9.303, 9.716, 23.782], [5.774, 5.71, 20.218], [10.308, 9.944, 15.688], [1.3, 8.532, 17.438], [9.304, 2.025, 23.835], [9.289, 5.534, 20.24], [4.056, 8.422, 23.412], [7.554, 1.7, 22.021], [4.248, 10.302, 15.3], [5.804, 5.836, 22.313], [9.479, 8.268, 19.45], [9.361, 4.02, 18.399], [5.614, 3.285, 19.511], [0.478, 0.341, 18.174], [2.304, 7.276, 23.837], [6.831, 1.902, 16.36], [5.804, 0.587, 22.31], [9.305, 7.275, 23.836], [5.903, 0.313, 20.175], [2.266, 5.604, 20.222], [4.053, 4.422, 21.83], [0.52, 9.521, 19.69], [7.554, 9.673, 21.825], [2.376, 7.104, 18.521], [4.053, 9.672, 21.828], [2.896, 8.683, 11.944], [2.302, 9.717, 23.785], [2.304, 0.587, 22.312], [0.555, 6.95, 22.022], [9.305, 0.587, 22.31], [5.804, 2.026, 23.836], [5.804, 4.468, 23.787], [8.842, 6.109, 15.896], [7.415, 0.961, 13.797], [7.554, 3.172, 23.412], [4.055, 1.7, 22.022], [0.779, 5.877, 18.127], [4.054, 6.948, 22.025], [7.552, 4.423, 21.828], [2.302, 4.467, 23.788], [7.489, 4.311, 19.687], [9.305, 5.836, 22.312], [7.738, 9.415, 19.51], [7.832, 2.374, 19.422], [4.147, 0.612, 18.285], [2.259, 1.451, 18.386], [4.073, 4.456, 19.714], [9.304, 4.465, 23.784], [7.93, 0.215, 18.001], [9.435, 1.81, 18.409], [5.805, 9.718, 23.784], [0.522, 4.473, 19.602], [7.121, 9.776, 12.815], [4.055, 3.171, 23.412], [4.016, 8.325, 18.102], [6.077, 1.589, 18.365], [8.268, 0.31, 15.653], [7.162, 3.054, 12.671], [0.594, 2.492, 19.381], [2.347, 0.396, 20.134], [8.978, 4.055, 15.897], [5.954, 8.395, 19.719], [2.786, 3.336, 18.708], [9.165, 6.496, 18.037], [8.053, 8.942, 14.27], [0.862, 6.768, 11.634], [3.809, 4.931, 15.812], [5.912, 9.676, 15.924], [4.662, 1.639, 14.803], [4.91, 3.438, 16.646], [2.675, 7.054, 15.094], [7.283, 7.559, 15.628]]}, "structure_after_r2SCAN": {"cell_angstrom": [10.5, 10.5, 29.0], "elements": "O O O O O Si O Si O O O O Si O Si O Si O Si O O O O Si O Si Si Si O Si O O O Si O Si Si O Si Si O O Si O O Si O Si O O O O O O O Si Si O O O O Si O O O O O O Si O O Si O O O O Hf O Hf Hf Hf Hf O O O O O O O Hf O O O O O O Hf O Hf Hf O O O O O O Hf O O O O Hf O Hf O O O Hf O Hf O O O O Hf O O O O O Hf Hf Hf O O Hf Hf O O Hf O Hf Hf Hf O Yb Yb Hg O O Hg O O Yb O O Hg O O O Hg Yb", "tags": "111010001010100110011111111010010001111111010010001100111010000001000010112111222221212221211121221211112122112121212222221122122212111112112112111111111111111111", "positions_angstrom": [[7.72, 2.286, 10.871], [2.9, 10.236, 9.214], [6.144, 5.402, 11.536], [7.817, 4.798, 7.929], [10.515, 4.252, 12.086], [1.522, 1.25, 6.178], [5.402, 3.393, 7.672], [4.64, 0.647, 6.309], [3.99, 1.939, 10.031], [2.52, 8.545, 5.358], [4.23, 4.678, 9.712], [1.077, 5.396, 6.659], [4.325, 0.502, 9.362], [9.558, 6.74, 7.89], [8.636, 4.002, 6.773], [9.412, 1.056, 9.252], [4.139, 9.834, 12.001], [3.071, 0.876, 6.064], [10.462, 2.067, 8.531], [3.525, 0.812, 12.324], [5.138, 9.633, 13.282], [7.566, 6.673, 9.757], [6.659, 3.7, 14.521], [10.152, 5.688, 11.431], [2.843, 0.53, 16.588], [2.476, 7.238, 11.288], [6.006, 2.592, 15.54], [1.106, 8.886, 6.075], [8.743, 6.217, 12.084], [4.436, 5.568, 5.677], [0.708, 10.421, 5.615], [0.626, 2.952, 9.723], [4.964, 9.688, 5.676], [10.241, 6.297, 6.471], [1.336, 2.779, 5.572], [8.868, 1.118, 10.801], [4.615, 4.94, 11.258], [10.136, 1.634, 11.742], [3.527, 2.252, 11.569], [1.665, 9.805, 16.513], [3.526, 6.065, 11.738], [9.752, 5.31, 9.907], [2.011, 4.146, 6.205], [2.688, 9.155, 15.21], [1.316, 8.785, 7.702], [4.153, 4.334, 8.157], [2.064, 2.803, 11.838], [5.995, 3.208, 6.148], [0.04, 7.7, 5.693], [4.352, 5.691, 7.298], [2.542, 7.601, 9.721], [8.027, 8.005, 17.744], [7.597, 3.036, 6.042], [9.241, 5.176, 5.803], [8.363, 10.188, 11.328], [0.551, 2.904, 11.339], [7.293, 6.582, 11.363], [9.753, 3.099, 7.514], [6.72, 7.886, 12.041], [5.626, 4.54, 5.283], [3.855, 8.33, 7.597], [4.02, 8.399, 5.967], [4.667, 7.1, 5.231], [5.421, 1.825, 5.544], [1.115, 1.322, 7.723], [4.993, 10.07, 10.588], [2.792, 3.655, 7.558], [5.012, 0.698, 7.893], [2.661, 8.774, 8.619], [3.067, 4.83, 5.163], [4.489, 3.496, 12.04], [8.626, 5.834, 8.858], [6.001, 6.696, 16.314], [7.752, 5.463, 18.231], [2.83, 1.969, 23.891], [4.479, 5.754, 18.319], [4.72, 9.554, 19.762], [2.735, 8.311, 20.092], [8.08, 8.366, 23.464], [2.829, 5.78, 22.369], [1.08, 8.368, 23.467], [1.08, 3.116, 23.466], [8.08, 6.893, 22.076], [9.878, 0.241, 20.221], [1.079, 9.618, 21.882], [9.878, 2.022, 16.446], [1.081, 1.645, 22.076], [6.331, 7.221, 23.89], [1.08, 4.368, 21.884], [6.246, 6.909, 18.36], [9.828, 9.66, 23.837], [6.284, 5.674, 20.26], [10.698, 10.025, 15.848], [1.75, 8.496, 17.583], [9.829, 1.969, 23.89], [9.818, 5.407, 20.239], [4.581, 8.366, 23.467], [8.079, 1.644, 22.076], [4.558, 10.228, 15.29], [6.329, 5.78, 22.368], [9.969, 8.242, 19.531], [9.943, 3.943, 18.372], [6.1, 3.252, 19.575], [1.031, 0.242, 18.146], [2.83, 7.22, 23.892], [7.138, 1.817, 16.395], [6.329, 0.531, 22.366], [9.83, 7.219, 23.892], [6.442, 0.247, 20.224], [2.786, 5.579, 20.279], [4.578, 4.366, 21.885], [1.044, 9.452, 19.785], [8.079, 9.617, 21.88], [2.891, 7.05, 18.605], [4.578, 9.616, 21.883], [3.024, 8.63, 12.003], [2.827, 9.661, 23.84], [2.829, 0.531, 22.367], [1.08, 6.894, 22.077], [9.83, 0.532, 22.365], [6.33, 1.97, 23.891], [6.329, 4.412, 23.842], [9.351, 6.076, 15.986], [7.657, 0.885, 13.821], [8.08, 3.116, 23.467], [4.58, 1.644, 22.077], [1.3, 5.82, 18.217], [4.579, 6.893, 22.08], [8.078, 4.367, 21.883], [2.827, 4.411, 23.843], [7.959, 4.271, 19.792], [9.83, 5.78, 22.367], [8.237, 9.378, 19.582], [8.35, 2.372, 19.464], [4.632, 0.59, 18.425], [2.776, 1.432, 18.505], [4.578, 4.429, 19.806], [9.829, 4.41, 23.84], [8.398, 0.175, 18.039], [9.919, 1.692, 18.503], [6.33, 9.662, 23.839], [1.133, 4.356, 19.663], [7.33, 9.637, 12.903], [4.58, 3.116, 23.468], [4.529, 8.264, 18.204], [6.558, 1.546, 18.465], [8.619, 0.318, 15.708], [7.296, 2.948, 12.745], [1.059, 2.366, 19.444], [2.818, 0.336, 20.194], [9.417, 4.009, 16.033], [6.47, 8.348, 19.798], [3.167, 3.344, 18.916], [9.706, 6.477, 18.154], [8.448, 8.944, 14.315], [0.943, 6.72, 11.61], [4.197, 4.978, 15.839], [6.28, 9.554, 15.779], [4.968, 1.555, 14.825], [5.146, 3.33, 16.713], [2.906, 7.046, 15.063], [7.756, 7.478, 15.67]]}, "run_times": ["melt and quench of 2 cells with the learned potential PET-MAD, 64 runs (162 atoms): 2,066 to 5,110 s each on 4 vCPUs (AMD EPYC, Intel Xeon).", "r²SCAN relaxation in VASP, 114 runs (162 atoms): 1,235 to 19,064 s each on 16 vCPUs (AMD EPYC, Intel Xeon).", "HSE06 single point in VASP, 3 runs (162 atoms): 1,603 to 1,974 s each on 16 vCPUs (AMD EPYC)."]}